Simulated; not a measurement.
{"formula": "Ca4Mg3Al", "space_group": "P4/mmm", "property": "plasma frequency and Fermi velocity", "method": {"name": "r²SCAN", "program": "The DFT code and BoltzTraP2 26.3.1", "known_error": "In our tests on 28 metals, its plasma frequencies missed the measured ones by 13% in the median and were mostly too high, most of all in the magnets Fe and FeSn, at 1.7 and 2.6 times the measured."}, "notes": ["BoltzTraP2 interpolated the bands from 1467 irreducible k-points. The sums over the Fermi surface are at 300 K, without spin–orbit coupling. The plasma frequency is Drude's, unscreened. All electrons are taken to have one mean free path λ, which isn't calculated. Correlations that make electrons heavier are left out."], "values": {"plasma_frequency_eV": 4.88, "rms_fermi_velocity_1e5_m_per_s": 6.45, "resistivity_times_mean_free_path_1e-16_ohm_m2": 14.2, "lowest_plasma_frequency_eV": 4.48, "highest_plasma_frequency_eV": 5.07, "resistivity_times_mean_free_path_along_best_axis_1e-16_ohm_m2": 13.1, "resistivity_times_mean_free_path_along_worst_axis_1e-16_ohm_m2": 17.0}, "structure": {"cell": {"a": 3.879, "c": 15.807}, "sites": [["Ca", "2g", 0, 0, 0.129], ["Ca", "2g", 0, 0, 0.3882], ["Mg", "1c", 0.5, 0.5, 0], ["Mg", "2h", 0.5, 0.5, 0.2587], ["Al", "1d", 0.5, 0.5, 0.5]], "relaxed_in": "r²SCAN", "starting_structure": "a calculated one from the Alexandria database"}, "ground_state": {"method": "r²SCAN", "program": "dft", "energy_above_hull_meV_per_atom": 43, "magnetic_order": "none"}, "notes_on_the_results": {"notes": ["The plasma frequency is 5.07 eV in the ab plane and 4.48 along c, with a root mean square of 4.88. On their own k-mesh, these sums have 0.65 states per eV and atom at the Fermi level.", "The resistivity times λ is 13.1 × 10⁻¹⁶ Ω m² in the ab plane and 17.0 along c, with a harmonic mean of 14.2."]}, "run_times": {"this_property": ["r²SCAN single point with band energies, 2 runs (8 atoms, 196 k-points): 17 s (bands at 44 k-points) and 18 s (bands at 98 k-points) on 4 vCPUs (AMD EPYC).", "r²SCAN single point with band energies, 7 runs (8 atoms, 196 k-points): from 12 s (bands at 320 k-points) to 26 s (bands at 1,467 k-points) on 16 vCPUs (AMD EPYC), summing to 1.9 min.", "BoltzTraP2, band interpolation and Boltzmann transport, 5 runs (8 atoms, 7 bands): from 7 s (44 irreducible k-points) to 26 s (1,467 irreducible k-points) on 4 vCPUs (AMD EPYC), summing to 63 s.", "Together these used 36 vCPU-minutes."]}}